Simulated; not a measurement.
{"formula": "Na2HgSI2", "space_group": "Cmcm", "property": "relaxed structure and formation energy", "method": {"name": "r²SCAN+rVV10", "program": "dft"}, "notes": ["The values with spin–orbit coupling rest on a further run, with no atom moved. All the others leave it out.", "The hull is built from a list of measured and predicted phases of these elements, in the same method. Most of those were relaxed by a learned potential and then loosely by DFT, which in a few left the potential's cell as it was.", "Our list of phases has no other structure of this formula, so none was compared.", "The gap in r²SCAN+rVV10 is typically 20 to 30% too narrow, by our tests.", "With spin–orbit coupling a gap in r²SCAN+rVV10 is usually too narrow, so it needn't be nearer the real one than the gap without."], "caution": "Some of these results are doubtful; see the notes after them.", "values": {"formation_energy_eV_per_atom": -1.039, "energy_above_hull_meV_per_atom": 23, "cohesive_energy_eV_per_atom": 2.54, "band_gap_eV": 3.33, "gap_is_direct": false, "least_direct_gap_eV": 3.42, "density_g_per_cm3": 4.7, "volume_Å3_per_atom": 31.34, "magnetic_order": "none", "formation_energy_with_spin_orbit_eV_per_atom": -1.033, "band_gap_with_spin_orbit_eV": 3.16, "least_direct_gap_with_spin_orbit_eV": 3.19, "dimensions_of_bonding": 3, "is_polar": false, "nearest_neighbours_Å": {"Hg–S": 2.36, "Na–S": 2.9, "Na–I": 3.14}, "neighbours": {"Na": "1 S at 2.90 Å and 5 I at 3.14 to 3.30 Å [NaSI₅ octahedron, angles 86 to 94°]", "Hg": "2 S at 2.36 Å (180° apart)", "S": "2 Hg at 2.36 Å (89° apart) and 2 Na at 2.90 Å", "I": "5 Na at 3.14 to 3.30 Å"}, "shortest_distances_of_other_pairs_Å": {"Hg–Hg": 3.3, "Na–Hg": 3.76}, "lowest_mixture_of_other_formulas": [{"formula": "NaI", "space_group": "Fm-3m", "share_of_atoms": 0.667, "formation_energy_eV_per_atom": -1.472, "structure_is_from": "the Materials Project"}, {"formula": "HgS", "space_group": "P3_221", "share_of_atoms": 0.333, "formation_energy_eV_per_atom": -0.242, "structure_is_from": "the Materials Project"}], "energy_above_that_mixture_meV_per_atom": 23}, "structure": {"cell": {"a": 17.874, "b": 6.379, "c": 6.596}, "sites": [["Na", "8g", 0.1624, 0.2701, 0.25], ["Hg", "4a", 0, 0, 0], ["S", "4c", 0, 0.2646, 0.25], ["I", "8g", 0.1604, 0.7623, 0.25]], "relaxed_in": "r²SCAN+rVV10", "before_relaxation": {"source": "a calculated one, made by putting other elements into a structure from the Materials Project or the Crystallography Open Database and relaxing it with the learned potential PET-OMat", "space_group": "Cmcm", "cell": {"a": 16.216, "b": 8.171, "c": 6.824}, "sites": [["Na", "8g", 0.1646, 0.3324, 0.25], ["Hg", "4a", 0, 0, 0], ["S", "4c", 0, 0.2012, 0.25], ["I", "8g", 0.1545, 0.7128, 0.25]]}}, "notes_on_the_results": {"notes": ["DFT reaches this structure both by itself and after a learned potential has taken the relaxation's first steps. No distortion of lower symmetry was looked for, except any that an order of spins or orbitals brings, so the crystal may be unstable against one.", "The crystal's relaxation moved far from the starting structure.", "Through its 1 S and 5 I, Na shares edges with 8 Na, and corners with 5 Na (Na–S/I–Na 173 to 179°). That count leaves out Hg.", "The formation energy is relative to bcc Na, solid Hg, orthorhombic S₈ and solid I₂.", "No moments survive from a start with parallel spins.", "The band gap is indirect, from a point near k = (1, 0.28, 0) to Γ. The least direct gap lies at Γ. Here k is in the reciprocal axes of the conventional cell."], "on_the_method": {"known_error": "On compounds with a large volume per atom in our tests, it missed measured formation enthalpies by 0.06 eV per atom and volumes by 1.7% on average. Its competing phases and elements may have used any of our builds. Put on one zero, their energies agreed within 0.13 meV per atom in nine of ten, but about one magnetic run in fifty ended in another state."}}, "run_times": {"relaxation_and_ground_state": ["The learned potential PET-MAD, first guess at the structure, which DFT may not use (12 atoms): 17 s on 4 vCPUs (AMD EPYC).", "r²SCAN+rVV10 single point, 4 runs (12 atoms): from 6 s (3×3×3 k-mesh) to 14 s (24 k-points, spin-polarised) on 4 vCPUs (Intel Xeon), summing to 46 s.", "r²SCAN+rVV10 relaxation, 3 runs (12 atoms): from 8 s (3×3×3 k-mesh, 2 steps) to 17 s (16 k-points, 8 steps) on 4 vCPUs (Intel Xeon), summing to 41 s.", "r²SCAN+rVV10 single point with band energies, 2 runs (12 atoms, 24 k-points): 6 s (bands at 32 k-points) and 19 s (bands at 49 k-points) on 16 vCPUs (Intel Xeon).", "r²SCAN+rVV10 single point with band energies, 2 runs (12 atoms, 24 k-points, bands at 10 k-points): 8 s each on 4 vCPUs (Intel Xeon).", "r²SCAN+rVV10+SOC single point with band energies, 2 runs (12 atoms, 3×3×3 k-mesh): 8 s (bands at 12 k-points) and 11 s (with a search for the band edges over many further k-points) on 16 vCPUs.", "Together these used 20 vCPU-minutes."]}}